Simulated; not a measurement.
{"formula": "WRhIr2", "space_group": "Ama2", "property": "optical response and colour of a metal", "method": {"name": "r²SCAN", "program": "dft", "known_error": "In our tests on 21 metals, its reflectance near 633 nm missed the measured one by 4 percentage points in the median, but by 19 to 28 in copper, TiN and AuAl₂, and in an earlier test by 38 in VN."}, "notes": ["The spectrum is that of independent particles, without local fields or spin–orbit coupling. The free electrons' damping isn't calculated, but taken as 0.1 eV. The transitions between bands are smeared by 0.1 eV, and their lifetimes, which would smooth peaks and dips, are left out.", "A reflectance is a flat surface's at normal incidence, and the colour is that of its mirror reflection in daylight. They and ε are means over polarisations. The film is free-standing and has that mean ε, and the sunlight is AM1.5G. The sphere is far smaller than the wavelength, and a value for a range is a mean over photon energy.", "The lowest plasmon is taken as the first energy at which ε₁ rises through zero with an ε₂ under 2, or under 5 if that zero is sharp."], "values": {"unscreened_plasma_energy_of_free_electrons_eV": 4.54, "least_unscreened_plasma_energy_over_polarisations_eV": 4.39, "polarisation_of_plasmon_and_onset": "none, as they are those of the mean ε", "lowest_plasmon_eV": null, "interband_onset_eV": null, "reflectance_percent": {"450 nm": 61, "550 nm": 61, "633 nm": 58, "650 nm": 58}, "permittivity_at_633_nm": {"ε1": 20, "ε2": 35}, "interband_ε2": {"0.5 eV": 57, "0.75 eV": 48, "1 eV": 36, "1.25 eV": 33, "1.5 eV": 29, "2 eV": 36, "3 eV": 39, "5 eV": 12}, "colour_CIELAB": {"L*": 82, "a*": -1, "b*": -1, "C*": 2}, "sunlight_absorbed_by_an_opaque_piece_percent": 39, "daylight_through_a_10_nm_film_percent": 9, "width_of_hyperbolic_range_eV": 0.0, "absorption_of_a_small_sphere_in_water_um2_per_um3": {"400 to 700 nm": 5.9, "700 to 1350 nm": 3.3}, "mean_interband_ε2_from_800_to_2500_nm": 39}, "structure": {"cell": {"a": 4.381, "b": 9.522, "c": 5.487}, "sites": [["W", "4b", 0.25, 0.1674, 0], ["Rh", "4b", 0.25, 0.4172, 0.2531], ["Ir", "4b", 0.25, 0.1667, 0.502], ["Ir", "4b", 0.25, 0.4178, 0.7525]], "relaxed_in": "r²SCAN", "starting_structure": "a calculated one from the Open Quantum Materials Database"}, "ground_state": {"method": "r²SCAN", "program": "dft", "energy_above_hull_meV_per_atom": 0, "magnetic_order": "none"}, "notes_on_the_results": {"notes": ["The free electrons' plasma energy is 4.54 eV (4.5 along a, 4.4 along b and 4.7 along c). The mean ε₁ first rises through zero at 0.96 eV, but with an ε₂ of 41 that is too damped to count as a plasmon. The mean ε has no plasmon up to 24 eV.", "Up to 8 eV, the mean ε₂ of the transitions between bands has a local peak of 42 at 2.3 eV. It is already over 1 at 0.3 eV, the lowest energy that is looked at, so no onset is given.", "At 633 nm, depending on the polarisation, it reflects 62% along a, 57% along b and 56% along c, a contrast of 6 points.", "The absorption of a small sphere of it in water has no strong, clear peak between 0.5 and 5 eV, but rises to 34 μm² per μm³ by 5 eV. The sphere's plasmon needs ε₁ near −3.5 and a small ε₂.", "From 2.59 eV to 3.33 eV, ε₁ is negative for one polarisation and positive for another, and that is the widest of several such stretches. But to count as hyperbolic it has to be larger in size than ε₂ in both, and no such range is 0.05 eV wide. Within that stretch it comes nearest at 3.00 eV, where ε is −7.2 + 37i along a, 7.6 + 39i along b and 6.9 + 40i along c."]}, "run_times": {"this_property": ["r²SCAN single point with independent-particle optics (8 atoms, 576 k-points, 288-point k-mesh for the optics, 143 bands, k·p interpolation between the k-points): 2.7 min on 4 vCPUs (AMD EPYC)."]}}